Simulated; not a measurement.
{"material": "amorphous SiO₂/largely crystalline HfO₂ with an oxide layer of 75% Al and 25% Sn", "family": "dipole layers between amorphous silica and largely crystalline hafnia", "design": {"dopant": "Sn", "codopant": "Al", "share": 75}, "added_cations_1e14_per_cm2": {"Al": 5.44, "Sn": 1.81}, "method": "Learned potentials made this structure. NEP89 quenched the two films, and PET-MAD relaxed them, and then, with every mass set to 25 u, melted the middle of the stack at 5000 K, held it at 3200 K for 4.5 ps, cooled it to 1400 K in 9 ps and then to 100 K, and relaxed it. r²SCAN at 500 eV (PAW, Γ point, dipole correction) then relaxed it for up to 12 steps, towards 0.12 eV/Å. Atoms tagged 0 stayed where the potentials put them, and those tagged 2 moved as one body. The undoped stacks' and crystalline oxides' values were calculated beforehand in the DFT code, with the same PAW files. A threshold shift is the vacuum step of a blank, which is the same stack with a layer of HfO₂, less this stack's.", "check_against_measurements": "This method missed its check: for six elements, differences between mean shifts were 0.32 V off, where 0.25 was allowed and predicting no change gives 0.44. That supports a large change's direction, and not its size. The other quantities are unchecked. Measured with Al alone, in other stacks: +40 mV for each 10¹⁴/cm² (Suarez-Segovia et al., IEEE Electron Device Letters), and +0.12 V for 0.56 nm of its oxide (Zheng et al., IEEE Transactions on Electron Devices, 2022). No measured shift was compared for Sn.", "limits": "There is no silicon channel, gate metal or fixed charge, and the layer was put at the interface by hand. The potentials have no explicit long-range electrostatics. PET-MAD's energies favour large dipoles more than r²SCAN's do, so it probably exaggerates differences between layers. The slab's free faces can set its gap. The melt's height is fixed by an assumed volume for each oxide, which the added thickness mostly repeats.", "note": "This is one small glass. Its step scatters from glass to glass by 0.6 to 1.2 V, depending on the layer, so only the mean of many is a prediction. A state's shares are as the DFT code divides it among the atoms, and another division would give other shares.", "zero_of_the_shifts": "The blank only adds HfO₂ to HfO₂, which should shift nothing, yet its vacuum step lies 0.26 ± 0.05 V from that of the stack with no layer, for an unknown cause. So the zero of these shifts is unsure by about that much, and those from the blank were mostly more negative than the measured ones. This layer's mean shift is negative from the blank and positive from the stack with no layer, so the calculation doesn't show which way it moves a threshold.", "threshold_shift_of_all_cells_V": {"mean": -0.05, "standard_error": 0.076, "cells": 117, "mean_from_the_stack_with_no_layer": 0.253}, "r2SCAN": {"vacuum_step_hafnia_less_silica_eV": -2.397, "slab_gap_eV": 3.721, "highest_filled_state_shares": {"Si": 0.01, "O": 0.96, "Hf": 0.02, "Sn": 0.0, "Al": 0.01}, "lowest_empty_state_shares": {"Si": 0.02, "O": 0.58, "Hf": 0.07, "Sn": 0.3, "Al": 0.03}, "threshold_shift_V": 0.092, "largest_force_left_eV_per_angstrom": 0.065, "dopants": {"Al": {"effective_coordination_number": 4.07, "oxygen_bond_angstrom": 1.77, "share_of_its_oxygens_on_Si": 0.55, "share_of_its_oxygens_on_Hf": 0.4}, "Sn": {"effective_coordination_number": 4.71, "oxygen_bond_angstrom": 2.009, "share_of_its_oxygens_on_Si": 0.22, "share_of_its_oxygens_on_Hf": 0.67}}, "Si_O_Si_bridges": 39, "oxygens_on_one_Si": 18, "O_O_bonds": 0}, "structure_from_the_learned_potentials": {"cell_angstrom": [10.5, 10.5, 29.0], "elements": "Si O Si Si Si O O Si O O Si O O O O O Si O Si O O O O Si O Si Si O O O O Si O O O Si Si Si O O O Si Si Si Si O Si O O O O O O Si O O Si O O O O O O O O O Si O O Si O O Hf Hf O O O O Hf O Hf O O O O O O O Hf O O O O Hf Hf O O O Hf Hf O O Hf Hf O O O Hf O O O O O O O Hf Hf O Hf O O O O O O O O Hf O Hf O Hf Hf O O Hf O Hf O Hf O Hf Hf O O Sn O Al O O Al Al O O Al O Al Sn O O Al O O O O", "tags": "000101000001100001110101011000110100001110110110101011000011010011101011212221211122111211212222122122212211221122212211112211121211211221221111111111111111111111111", "positions_angstrom": [[4.517, 4.554, 6.307], [3.075, 4.313, 7.0], [4.161, 9.939, 6.324], [7.113, 7.467, 11.91], [8.043, 7.101, 6.39], [5.468, 8.813, 14.407], [4.951, 3.144, 5.65], [3.866, 0.668, 8.805], [1.1, 3.578, 8.667], [8.564, 9.489, 8.756], [5.426, 1.963, 6.667], [9.057, 9.901, 11.301], [5.218, 2.134, 12.606], [9.339, 2.092, 8.395], [1.422, 2.11, 6.56], [8.844, 5.83, 5.793], [1.598, 0.598, 7.14], [4.351, 0.78, 10.356], [4.921, 0.902, 16.487], [8.114, 7.562, 10.626], [9.036, 8.365, 6.452], [4.314, 4.748, 11.393], [6.899, 2.22, 7.233], [9.606, 3.932, 13.9], [2.257, 0.732, 8.619], [5.848, 5.098, 11.018], [9.099, 8.746, 10.154], [7.51, 6.721, 7.887], [4.508, 1.939, 8.021], [8.569, 0.456, 6.498], [3.864, 6.709, 13.133], [1.119, 7.632, 11.394], [5.689, 4.797, 7.414], [0.326, 7.397, 12.778], [2.621, 10.382, 6.105], [6.006, 6.187, 8.186], [9.541, 4.578, 6.509], [8.461, 1.982, 7.014], [2.622, 2.07, 11.901], [5.736, 6.042, 9.725], [2.072, 8.937, 11.667], [9.264, 9.726, 7.288], [3.183, 5.601, 12.201], [2.332, 9.645, 13.095], [1.624, 3.633, 7.114], [6.825, 10.422, 12.876], [8.269, 0.376, 12.301], [5.227, 0.574, 5.852], [6.597, 5.956, 12.152], [0.638, 4.596, 6.249], [8.258, 4.005, 12.952], [5.017, 7.252, 7.465], [0.109, 8.072, 10.169], [4.033, 1.382, 11.833], [9.304, 4.631, 8.142], [4.519, 5.859, 5.316], [5.155, 7.275, 5.839], [0.322, 10.137, 7.333], [7.893, 7.921, 13.265], [5.866, 1.048, 15.181], [6.736, 7.377, 5.455], [2.084, 6.311, 11.188], [4.384, 8.617, 5.418], [4.37, 9.854, 7.964], [7.27, 8.12, 16.278], [9.51, 3.696, 10.525], [8.21, 3.373, 11.45], [8.979, 3.137, 5.992], [3.845, 10.396, 12.756], [10.008, 3.449, 9.027], [2.52, 4.494, 13.233], [8.136, 1.776, 11.582], [3.658, 2.92, 22.164], [2.173, 6.207, 17.42], [8.901, 1.509, 21.679], [3.66, 1.548, 23.638], [1.911, 4.038, 21.862], [2.223, 6.041, 15.318], [0.159, 2.924, 22.159], [7.074, 2.767, 20.115], [5.426, 1.714, 19.558], [1.912, 2.112, 18.047], [5.406, 1.51, 21.678], [3.656, 6.808, 23.609], [9.898, 8.871, 15.172], [0.75, 7.536, 16.835], [7.167, 0.388, 19.222], [1.913, 9.295, 21.85], [3.896, 9.104, 18.495], [5.809, 8.356, 11.555], [7.158, 4.368, 23.682], [0.812, 5.028, 18.224], [3.655, 4.366, 23.684], [0.161, 8.178, 22.13], [5.406, 5.516, 23.248], [8.907, 4.035, 21.867], [9.065, 8.603, 18.456], [3.664, 9.604, 23.668], [8.911, 0.254, 23.256], [7.605, 9.197, 14.73], [5.406, 4.036, 21.872], [0.16, 4.368, 23.677], [7.161, 8.175, 22.134], [1.962, 3.851, 19.206], [0.158, 6.808, 23.602], [5.404, 6.763, 21.656], [3.824, 0.347, 19.573], [7.26, 9.135, 17.945], [5.416, 9.293, 21.853], [1.91, 6.768, 21.652], [5.272, 2.201, 17.506], [5.188, 5.957, 15.65], [7.156, 1.55, 23.64], [0.162, 9.606, 23.668], [0.16, 1.549, 23.629], [8.788, 1.624, 19.526], [3.662, 8.176, 22.132], [7.156, 6.808, 23.611], [4.986, 6.309, 19.616], [3.68, 7.964, 20.066], [8.749, 2.666, 17.913], [0.533, 0.504, 16.173], [8.902, 6.764, 21.653], [7.165, 9.605, 23.673], [3.724, 2.904, 20.039], [4.39, 3.487, 14.947], [10.318, 0.294, 19.127], [1.91, 5.516, 23.241], [5.824, 4.996, 18.43], [7.156, 2.922, 22.165], [0.399, 2.698, 20.068], [4.14, 7.406, 14.977], [8.908, 5.516, 23.243], [3.166, 5.592, 19.217], [3.375, 0.729, 16.184], [5.413, 0.254, 23.257], [1.914, 1.512, 21.677], [1.718, 0.832, 19.589], [8.911, 9.293, 21.851], [1.914, 0.254, 23.254], [8.153, 0.094, 16.452], [0.049, 9.33, 17.427], [0.459, 7.088, 14.708], [5.894, 7.984, 18.922], [3.15, 4.367, 16.95], [8.132, 2.075, 16.187], [1.848, 2.792, 14.974], [10.48, 10.479, 14.577], [9.514, 2.783, 15.05], [6.816, 3.829, 10.74], [2.817, 4.307, 15.083], [1.727, 2.844, 13.144], [0.135, 3.301, 12.848], [1.282, 0.31, 13.474], [5.383, 9.453, 12.768], [1.872, 9.582, 18.43], [1.892, 1.636, 16.306], [5.285, 4.279, 16.673], [3.585, 7.715, 17.063], [10.001, 5.369, 14.572], [5.656, 2.556, 14.237], [2.37, 8.619, 14.355], [5.368, 10.106, 17.364], [8.976, 0.358, 13.781], [6.816, 3.402, 15.455]]}, "structure_after_r2SCAN": {"cell_angstrom": [10.5, 10.5, 29.0], "elements": "Si O Si Si Si O O Si O O Si O O O O O Si O Si O O O O Si O Si Si O O O O Si O O O Si Si Si O O O Si Si Si Si O Si O O O O O O Si O O Si O O O O O O O O O Si O O Si O O Hf Hf O O O O Hf O Hf O O O O O O O Hf O O O O Hf Hf O O O Hf Hf O O Hf Hf O O O Hf O O O O O O O Hf Hf O Hf O O O O O O O O Hf O Hf O Hf Hf O O Hf O Hf O Hf O Hf Hf O O Sn O Al O O Al Al O O Al O Al Sn O O Al O O O O", "tags": "000101000001100001110101011000110100001110110110101011000011010011101011212221211122111211212222122122212211221122212211112211121211211221221111111111111111111111111", "positions_angstrom": [[4.517, 4.554, 6.307], [3.075, 4.313, 7.0], [4.161, 9.939, 6.324], [6.996, 7.448, 11.887], [8.043, 7.101, 6.39], [5.297, 8.837, 14.344], [4.951, 3.144, 5.65], [3.866, 0.668, 8.805], [1.1, 3.578, 8.667], [8.564, 9.489, 8.756], [5.426, 1.963, 6.667], [8.993, 9.855, 11.324], [5.094, 2.162, 12.591], [9.339, 2.092, 8.395], [1.422, 2.11, 6.56], [8.844, 5.83, 5.793], [1.598, 0.598, 7.14], [4.308, 0.781, 10.366], [4.733, 0.899, 16.428], [8.01, 7.566, 10.617], [9.036, 8.365, 6.452], [4.229, 4.755, 11.37], [6.899, 2.22, 7.233], [9.424, 3.907, 13.857], [2.257, 0.732, 8.619], [5.767, 5.087, 10.988], [9.028, 8.725, 10.151], [7.51, 6.721, 7.887], [4.508, 1.939, 8.021], [8.569, 0.456, 6.498], [3.734, 6.698, 13.124], [1.04, 7.621, 11.354], [5.689, 4.797, 7.414], [0.242, 7.38, 12.735], [2.621, 10.382, 6.105], [6.006, 6.187, 8.186], [9.541, 4.578, 6.509], [8.461, 1.982, 7.014], [2.5, 2.079, 11.858], [5.68, 6.057, 9.717], [1.978, 8.933, 11.633], [9.264, 9.726, 7.288], [3.081, 5.598, 12.159], [2.196, 9.666, 13.055], [1.624, 3.633, 7.114], [6.675, 10.409, 12.766], [8.134, 0.365, 12.226], [5.227, 0.574, 5.852], [6.527, 5.92, 12.136], [0.638, 4.596, 6.249], [8.076, 3.874, 12.909], [5.017, 7.252, 7.465], [0.024, 8.036, 10.137], [3.918, 1.402, 11.815], [9.304, 4.631, 8.142], [4.519, 5.859, 5.316], [5.155, 7.275, 5.839], [0.322, 10.137, 7.333], [7.748, 7.934, 13.25], [5.71, 1.06, 15.139], [6.736, 7.377, 5.455], [2.005, 6.311, 11.134], [4.384, 8.617, 5.418], [4.37, 9.854, 7.964], [7.073, 8.149, 16.217], [9.432, 3.692, 10.506], [8.1, 3.322, 11.37], [8.979, 3.137, 5.992], [3.707, 10.418, 12.726], [10.008, 3.449, 9.027], [2.377, 4.498, 13.167], [8.025, 1.72, 11.421], [3.409, 2.919, 22.122], [1.943, 6.222, 17.344], [8.653, 1.508, 21.636], [3.412, 1.546, 23.596], [1.662, 4.037, 21.819], [1.994, 6.044, 15.246], [-0.089, 2.922, 22.117], [6.828, 2.763, 20.079], [5.169, 1.745, 19.51], [1.682, 2.127, 17.976], [5.158, 1.508, 21.636], [3.407, 6.806, 23.567], [9.704, 8.905, 15.094], [0.529, 7.565, 16.769], [6.913, 0.387, 19.171], [1.664, 9.293, 21.808], [3.639, 9.133, 18.439], [5.664, 8.294, 11.531], [6.91, 4.367, 23.64], [0.572, 5.06, 18.16], [3.406, 4.364, 23.642], [-0.087, 8.177, 22.088], [5.158, 5.515, 23.205], [8.658, 4.034, 21.825], [8.851, 8.612, 18.4], [3.416, 9.603, 23.626], [8.663, 0.252, 23.213], [7.416, 9.241, 14.68], [5.158, 4.035, 21.83], [-0.088, 4.367, 23.634], [6.913, 8.173, 22.092], [1.719, 3.879, 19.124], [-0.091, 6.806, 23.56], [5.155, 6.762, 21.614], [3.589, 0.367, 19.517], [7.037, 9.119, 17.903], [5.167, 9.291, 21.81], [1.662, 6.766, 21.609], [5.057, 2.193, 17.455], [4.985, 6.0, 15.672], [6.907, 1.549, 23.597], [-0.086, 9.604, 23.626], [-0.088, 1.548, 23.587], [8.524, 1.605, 19.484], [3.414, 8.174, 22.089], [6.907, 6.807, 23.568], [4.749, 6.319, 19.572], [3.455, 7.988, 20.011], [8.514, 2.673, 17.892], [0.339, 0.532, 16.099], [8.654, 6.763, 21.61], [6.916, 9.604, 23.631], [3.47, 2.916, 19.995], [4.229, 3.535, 14.898], [10.082, 0.312, 19.084], [1.661, 5.515, 23.198], [5.562, 4.955, 18.427], [6.907, 2.92, 22.123], [0.181, 2.713, 20.019], [3.965, 7.45, 14.942], [8.66, 5.514, 23.2], [2.917, 5.626, 19.153], [3.186, 0.757, 16.108], [5.165, 0.252, 23.214], [1.666, 1.51, 21.634], [1.476, 0.87, 19.538], [8.662, 9.292, 21.808], [1.665, 0.252, 23.212], [7.99, 0.103, 16.432], [-0.188, 9.358, 17.353], [0.222, 7.083, 14.657], [5.711, 7.96, 18.904], [2.934, 4.382, 16.894], [7.962, 2.087, 16.152], [1.69, 2.808, 14.909], [10.302, 10.503, 14.502], [9.361, 2.82, 15.064], [6.719, 3.817, 10.667], [2.642, 4.33, 15.023], [1.583, 2.86, 13.082], [-0.021, 3.285, 12.83], [1.108, 0.305, 13.399], [5.23, 9.441, 12.691], [1.637, 9.623, 18.362], [1.699, 1.654, 16.24], [5.086, 4.294, 16.636], [3.356, 7.729, 17.024], [9.758, 5.38, 14.481], [5.505, 2.597, 14.215], [2.242, 8.658, 14.325], [5.142, 10.08, 17.291], [8.788, 0.423, 13.736], [6.642, 3.419, 15.452]]}, "run_times": ["melt and quench of 2 cells with the learned potential PET-MAD, 64 runs (165 atoms): 2,051 to 6,573 s each on 4 vCPUs (AMD EPYC, Intel Xeon).", "r²SCAN relaxation, 127 runs (165 atoms): 98 to 1,062 s each on 16 vCPUs (AMD EPYC, Intel Xeon).", "HSE06 single point, 3 runs (165 atoms): 389 to 684 s each on 16 vCPUs (AMD EPYC)."]}